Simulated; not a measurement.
{"material": "amorphous B₂Ba₂O₅ on GaN", "family": "amorphous insulators on GaN and silicon carbide", "design": {"channel": "GaN", "host": "Ba", "guest": "B", "share": 0.5, "nitrogen": 0}, "what": "one periodic stack of amorphous B₂Ba₂O₅ and GaN(0001), with two interfaces", "formula": "Ba26Ga120B26H18N120O74", "method": "Quenched from the melt with the learned potential PET-MAD, and partly relaxed in r²SCAN with the channel's inner planes held. The barriers use this stack's line-up, HSE06 edges for the channel, and dielectric-dependent PBE0 edges for the vibrating glass. The channel is two mirrored halves, whose backs are capped with hydrogen and face each other across a gap.", "check_against_measurements": {"summary": "Barriers for holes were compared with 18 photoemission values from three groups, mostly of simple oxides on GaN. A change of insulator within one group's values was 0.63 eV off, against 1.03 eV for predicting no change, but among the metal oxides alone it was hardly better than predicting no change. Barriers for electrons failed the same check (1.6 eV off, no better than no change), and oxynitrides, the interface's own dipole and the other properties are unchecked.", "properties": {"barrier for holes": {"bar": "missed, with an error in a change of 0.63 eV, where 0.5 was allowed and predicting no change gives 1.03", "least_change_taken_as_resolved": "0.65 eV"}}, "failed": {"barrier for electrons": "an error in a change of 1.63 eV, against a bar of 0.50 and 1.60 for predicting no change"}}, "known_limit": "Against 12 measured cases on GaN and SiC, ten of this method's conduction edges were within about 0.8 eV, as often high as low. MgO's was about 3 eV too low, and that of an oxide of Al and Ti 1.5 eV too high. So a change in the barrier for electrons between insulators was no better than predicting none.", "caveats": ["By our own rule, a cell is partly crystallised if its cations' strongest Bragg peak is over half a perfect crystal's. Glassy ones have 0.15 to 0.4 of it, and some lie between.", "The hybrid's gaps of these glasses can miss those of real films by about 2 eV either way. Silica's is 9.9 eV against a measured 8.9 (Afanas'ev and Stesmans, 2000), and MgO's barriers on GaN are 2.3 eV for holes and 0.1 for electrons, against a measured 1.2 and 2.8 (Supardan and colleagues, 2019)."], "quench_ps": 13.8, "partly_crystallised": false, "strongest_bragg_peak_of_the_cations": 0.161, "barriers_ev": {"electrons": 2.219, "holes": 0.58}, "r2scan_gap_at_one_k_point_ev": 1.431, "largest_force_left_ev_angstrom": 0.325, "structure_from_learned_potential": {"lattice_angstrom": [[9.567, 5.524, 0.0], [-9.567, 5.524, 0.0], [0.0, 0.0, 52.437]], "sites_fractional": [["Ga", 0.9946, 0.498, 0.535], ["Ga", 0.1672, 0.836, 0.5346], ["Ga", 0.9949, 0.0008, 0.5336], ["Ga", 0.1751, 0.3327, 0.5348], ["Ga", 0.319, 0.657, 0.5375], ["Ga", 0.335, 0.1637, 0.5347], ["Ga", 0.4966, 0.4985, 0.534], ["Ga", 0.6676, 0.8274, 0.534], ["Ga", 0.5001, 0.9961, 0.5348], ["Ga", 0.6672, 0.3341, 0.5344], ["Ga", 0.8309, 0.6663, 0.5346], ["Ga", 0.8324, 0.162, 0.5345], ["N", 0.1594, 0.6661, 0.5231], ["N", 0.3348, 0.9981, 0.5216], ["N", 0.1681, 0.1633, 0.5227], ["N", 0.3323, 0.5011, 0.522], ["N", 0.4958, 0.8255, 0.5247], ["N", 0.499, 0.3315, 0.5231], ["N", 0.6637, 0.661, 0.5218], ["N", 0.8278, 0.996, 0.5212], ["N", 0.6663, 0.1649, 0.5233], ["N", 0.8314, 0.5011, 0.5221], ["N", 0.9994, 0.8346, 0.5234], ["N", 0.0033, 0.3322, 0.5242], ["Ga", 0.1662, 0.6667, 0.4858], ["Ga", 0.3335, 0.9998, 0.4851], ["Ga", 0.1673, 0.1664, 0.4854], ["Ga", 0.3333, 0.5008, 0.4854], ["Ga", 0.4989, 0.8315, 0.4864], ["Ga", 0.4999, 0.3331, 0.4856], ["Ga", 0.6663, 0.6658, 0.4851], ["Ga", 0.8324, 0.9994, 0.4848], ["Ga", 0.6664, 0.1662, 0.4857], ["Ga", 0.8333, 0.5006, 0.4853], ["Ga", 0.0002, 0.8333, 0.4857], ["Ga", 0.001, 0.3335, 0.4861], ["N", 0.0, 0.5, 0.4733], ["N", 0.1667, 0.8333, 0.4733], ["N", 0.0, 0.0, 0.4733], ["N", 0.1667, 0.3333, 0.4733], ["N", 0.3333, 0.6667, 0.4733], ["N", 0.3333, 0.1667, 0.4733], ["N", 0.5, 0.5, 0.4733], ["N", 0.6667, 0.8333, 0.4733], ["N", 0.5, 0.0, 0.4733], ["N", 0.6667, 0.3333, 0.4733], ["N", 0.8333, 0.6667, 0.4733], ["N", 0.8333, 0.1667, 0.4733], ["Ga", 0.0, 0.5, 0.436], ["Ga", 0.1667, 0.8333, 0.436], ["Ga", 0.0, 0.0, 0.436], ["Ga", 0.1667, 0.3333, 0.436], ["Ga", 0.3333, 0.6667, 0.436], ["Ga", 0.3333, 0.1667, 0.436], ["Ga", 0.5, 0.5, 0.436], ["Ga", 0.6667, 0.8333, 0.436], ["Ga", 0.5, 0.0, 0.436], ["Ga", 0.6667, 0.3333, 0.436], ["Ga", 0.8333, 0.6667, 0.436], ["Ga", 0.8333, 0.1667, 0.436], ["N", 0.1667, 0.6667, 0.4238], ["N", 0.3333, 1.0, 0.4238], ["N", 0.1667, 0.1667, 0.4238], ["N", 0.3333, 0.5, 0.4238], ["N", 0.5, 0.8333, 0.4238], ["N", 0.5, 0.3333, 0.4238], ["N", 0.6667, 0.6667, 0.4238], ["N", 0.8333, 1.0, 0.4238], ["N", 0.6667, 0.1667, 0.4238], ["N", 0.8333, 0.5, 0.4238], ["N", 0.0, 0.8333, 0.4238], ["N", 1.0, 0.3333, 0.4238], ["Ga", 0.1667, 0.6667, 0.3865], ["Ga", 0.3333, 1.0, 0.3865], ["Ga", 0.1667, 0.1667, 0.3865], ["Ga", 0.3333, 0.5, 0.3865], ["Ga", 0.5, 0.8333, 0.3865], ["Ga", 0.5, 0.3333, 0.3865], ["Ga", 0.6667, 0.6667, 0.3865], ["Ga", 0.8333, 1.0, 0.3865], ["Ga", 0.6667, 0.1667, 0.3865], ["Ga", 0.8333, 0.5, 0.3865], ["Ga", 0.0, 0.8333, 0.3865], ["Ga", 1.0, 0.3333, 0.3865], ["N", 0.0, 0.5, 0.3743], ["N", 0.1667, 0.8333, 0.3743], ["N", 0.0, 0.0, 0.3743], ["N", 0.1667, 0.3333, 0.3743], ["N", 0.3333, 0.6667, 0.3743], ["N", 0.3333, 0.1667, 0.3743], ["N", 0.5, 0.5, 0.3743], ["N", 0.6667, 0.8333, 0.3743], ["N", 0.5, 0.0, 0.3743], ["N", 0.6667, 0.3333, 0.3743], ["N", 0.8333, 0.6667, 0.3743], ["N", 0.8333, 0.1667, 0.3743], ["Ga", 0.0, 0.5, 0.337], ["Ga", 0.1667, 0.8333, 0.337], ["Ga", 0.0, 0.0, 0.337], ["Ga", 0.1667, 0.3333, 0.337], ["Ga", 0.3333, 0.6667, 0.337], ["Ga", 0.3333, 0.1667, 0.337], ["Ga", 0.5, 0.5, 0.337], ["Ga", 0.6667, 0.8333, 0.337], ["Ga", 0.5, 0.0, 0.337], ["Ga", 0.6667, 0.3333, 0.337], ["Ga", 0.8333, 0.6667, 0.337], ["Ga", 0.8333, 0.1667, 0.337], ["N", 0.1667, 0.6667, 0.3247], ["N", 0.3333, 1.0, 0.3247], ["N", 0.1667, 0.1667, 0.3247], ["N", 0.3333, 0.5, 0.3247], ["N", 0.5, 0.8333, 0.3247], ["N", 0.5, 0.3333, 0.3247], ["N", 0.6667, 0.6667, 0.3247], ["N", 0.8333, 1.0, 0.3247], ["N", 0.6667, 0.1667, 0.3247], ["N", 0.8333, 0.5, 0.3247], ["N", 0.0, 0.8333, 0.3247], ["N", 1.0, 0.3333, 0.3247], ["H", 0.3333, 1.0, 0.3053], ["H", 0.1667, 0.1667, 0.3053], ["H", 0.3333, 0.5, 0.3053], ["H", 0.5, 0.8333, 0.3053], ["H", 0.6667, 0.6667, 0.3053], ["H", 0.6667, 0.1667, 0.3053], ["H", 0.8333, 0.5, 0.3053], ["H", 0.0, 0.8333, 0.3053], ["H", 1.0, 0.3333, 0.3053], ["Ga", 0.0055, 0.5044, 0.9971], ["Ga", 0.171, 0.8398, 0.9977], ["Ga", 0.999, 0.001, 0.9978], ["Ga", 0.1636, 0.3323, 0.0003], ["Ga", 0.3397, 0.6691, 0.9988], ["Ga", 0.3365, 0.1701, 0.001], ["Ga", 0.5, 0.4985, 0.0003], ["Ga", 0.6655, 0.8361, 0.0011], ["Ga", 0.5005, 0.0021, 0.0023], ["Ga", 0.6669, 0.3352, 0.0006], ["Ga", 0.8356, 0.6686, 0.0062], ["Ga", 0.8413, 0.1725, 0.0005], ["N", 0.1725, 0.6718, 0.0104], ["N", 0.3351, 0.0035, 0.0126], ["N", 0.1666, 0.1659, 0.0118], ["N", 0.334, 0.4998, 0.0115], ["N", 0.4996, 0.8352, 0.013], ["N", 0.5027, 0.3356, 0.0139], ["N", 0.6665, 0.6673, 0.0122], ["N", 0.8333, 0.0012, 0.0121], ["N", 0.6707, 0.1698, 0.0116], ["N", 0.8358, 0.5007, 0.0118], ["N", 0.0024, 0.836, 0.012], ["N", 0.0026, 0.3405, 0.013], ["Ga", 0.1675, 0.6674, 0.0482], ["Ga", 0.3329, 0.0002, 0.0496], ["Ga", 0.1665, 0.1665, 0.0491], ["Ga", 0.3329, 0.4999, 0.0491], ["Ga", 0.4991, 0.8328, 0.0499], ["Ga", 0.5001, 0.3334, 0.0502], ["Ga", 0.6652, 0.6664, 0.0502], ["Ga", 0.834, 0.0005, 0.0493], ["Ga", 0.6678, 0.1672, 0.0495], ["Ga", 0.8343, 0.4984, 0.0498], ["Ga", 0.0028, 0.8361, 0.0497], ["Ga", 0.0007, 0.3349, 0.0495], ["N", 0.0, 0.5, 0.0617], ["N", 0.1667, 0.8333, 0.0617], ["N", 0.0, 0.0, 0.0617], ["N", 0.1667, 0.3333, 0.0617], ["N", 0.3333, 0.6667, 0.0617], ["N", 0.3333, 0.1667, 0.0617], ["N", 0.5, 0.5, 0.0617], ["N", 0.6667, 0.8333, 0.0617], ["N", 0.5, 0.0, 0.0617], ["N", 0.6667, 0.3333, 0.0617], ["N", 0.8333, 0.6667, 0.0617], ["N", 0.8333, 0.1667, 0.0617], ["Ga", 0.0, 0.5, 0.0991], ["Ga", 0.1667, 0.8333, 0.0991], ["Ga", 0.0, 0.0, 0.0991], ["Ga", 0.1667, 0.3333, 0.0991], ["Ga", 0.3333, 0.6667, 0.0991], ["Ga", 0.3333, 0.1667, 0.0991], ["Ga", 0.5, 0.5, 0.0991], ["Ga", 0.6667, 0.8333, 0.0991], ["Ga", 0.5, 0.0, 0.0991], ["Ga", 0.6667, 0.3333, 0.0991], ["Ga", 0.8333, 0.6667, 0.0991], ["Ga", 0.8333, 0.1667, 0.0991], ["N", 0.1667, 0.6667, 0.1113], ["N", 0.3333, 1.0, 0.1113], ["N", 0.1667, 0.1667, 0.1113], ["N", 0.3333, 0.5, 0.1113], ["N", 0.5, 0.8333, 0.1113], ["N", 0.5, 0.3333, 0.1113], ["N", 0.6667, 0.6667, 0.1113], ["N", 0.8333, 1.0, 0.1113], ["N", 0.6667, 0.1667, 0.1113], ["N", 0.8333, 0.5, 0.1113], ["N", 0.0, 0.8333, 0.1113], ["N", 1.0, 0.3333, 0.1113], ["Ga", 0.1667, 0.6667, 0.1486], ["Ga", 0.3333, 1.0, 0.1486], ["Ga", 0.1667, 0.1667, 0.1486], ["Ga", 0.3333, 0.5, 0.1486], ["Ga", 0.5, 0.8333, 0.1486], ["Ga", 0.5, 0.3333, 0.1486], ["Ga", 0.6667, 0.6667, 0.1486], ["Ga", 0.8333, 1.0, 0.1486], ["Ga", 0.6667, 0.1667, 0.1486], ["Ga", 0.8333, 0.5, 0.1486], ["Ga", 0.0, 0.8333, 0.1486], ["Ga", 1.0, 0.3333, 0.1486], ["N", 0.0, 0.5, 0.1608], ["N", 0.1667, 0.8333, 0.1608], ["N", 0.0, 0.0, 0.1608], ["N", 0.1667, 0.3333, 0.1608], ["N", 0.3333, 0.6667, 0.1608], ["N", 0.3333, 0.1667, 0.1608], ["N", 0.5, 0.5, 0.1608], ["N", 0.6667, 0.8333, 0.1608], ["N", 0.5, 0.0, 0.1608], ["N", 0.6667, 0.3333, 0.1608], ["N", 0.8333, 0.6667, 0.1608], ["N", 0.8333, 0.1667, 0.1608], ["Ga", 0.0, 0.5, 0.1981], ["Ga", 0.1667, 0.8333, 0.1981], ["Ga", 0.0, 0.0, 0.1981], ["Ga", 0.1667, 0.3333, 0.1981], ["Ga", 0.3333, 0.6667, 0.1981], ["Ga", 0.3333, 0.1667, 0.1981], ["Ga", 0.5, 0.5, 0.1981], ["Ga", 0.6667, 0.8333, 0.1981], ["Ga", 0.5, 0.0, 0.1981], ["Ga", 0.6667, 0.3333, 0.1981], ["Ga", 0.8333, 0.6667, 0.1981], ["Ga", 0.8333, 0.1667, 0.1981], ["N", 0.1667, 0.6667, 0.2103], ["N", 0.3333, 1.0, 0.2103], ["N", 0.1667, 0.1667, 0.2103], ["N", 0.3333, 0.5, 0.2103], ["N", 0.5, 0.8333, 0.2103], ["N", 0.5, 0.3333, 0.2103], ["N", 0.6667, 0.6667, 0.2103], ["N", 0.8333, 1.0, 0.2103], ["N", 0.6667, 0.1667, 0.2103], ["N", 0.8333, 0.5, 0.2103], ["N", 0.0, 0.8333, 0.2103], ["N", 1.0, 0.3333, 0.2103], ["H", 0.3333, 1.0, 0.2298], ["H", 0.1667, 0.1667, 0.2298], ["H", 0.3333, 0.5, 0.2298], ["H", 0.5, 0.8333, 0.2298], ["H", 0.6667, 0.6667, 0.2298], ["H", 0.6667, 0.1667, 0.2298], ["H", 0.8333, 0.5, 0.2298], ["H", 0.0, 0.8333, 0.2298], ["H", 1.0, 0.3333, 0.2298], ["Ba", 0.2596, 0.0097, 0.6664], ["O", 0.9687, 0.8256, 0.622], ["O", 0.3817, 0.2138, 0.9661], ["Ba", 0.7158, 0.116, 0.6245], ["Ba", 0.6801, 0.942, 0.6881], ["O", 0.9357, 0.6443, 0.9042], ["O", 0.0914, 0.2525, 0.8753], ["O", 0.3787, 0.6678, 0.9636], ["O", 0.4125, 0.3398, 0.9037], ["O", 0.2332, 0.6151, 0.8913], ["Ba", 0.183, 0.0522, 0.9348], ["B", 0.7528, 0.7436, 0.581], ["O", 0.6844, 0.6834, 0.8121], ["O", 0.4567, 0.7754, 0.8729], ["B", 0.4736, 0.2664, 0.8946], ["O", 0.77, 0.0132, 0.7424], ["B", 0.9966, 0.2963, 0.6659], ["O", 0.8363, 0.1428, 0.5694], ["B", 0.0467, 0.3563, 0.7114], ["O", 0.6327, 0.8102, 0.9667], ["O", 0.0717, 0.301, 0.6889], ["O", 0.8936, 0.3051, 0.8764], ["O", 0.5528, 0.3597, 0.7851], ["B", 0.6478, 0.0171, 0.7461], ["O", 0.5342, 0.6517, 0.7024], ["B", 0.5134, 0.7214, 0.9526], ["O", 0.6234, 0.0702, 0.9245], ["Ba", 0.5895, 0.0895, 0.8743], ["O", 0.945, 0.5936, 0.7611], ["O", 0.9986, 0.2547, 0.9277], ["B", 0.9902, 0.7847, 0.8965], ["O", 0.5323, 0.9461, 0.7304], ["B", 0.5633, 0.7989, 0.8554], ["O", 0.3453, 0.4548, 0.6066], ["Ba", 0.3659, 0.5448, 0.812], ["B", 0.9091, 0.0847, 0.5807], ["O", 0.6324, 0.3386, 0.9652], ["O", 0.7923, 0.5938, 0.6347], ["O", 0.7317, 0.7284, 0.6072], ["B", 0.8347, 0.7171, 0.623], ["O", 0.3162, 0.1782, 0.7385], ["O", 0.477, 0.4929, 0.5693], ["O", 0.3869, 0.2696, 0.694], ["B", 0.4667, 0.3099, 0.8031], ["O", 0.9358, 0.8633, 0.9059], ["O", 0.4686, 0.7065, 0.7781], ["Ba", 0.3723, 0.9989, 0.7605], ["O", 0.618, 0.3254, 0.8949], ["O", 0.376, 0.2615, 0.8207], ["O", 0.3595, 0.1315, 0.5697], ["B", 0.6547, 0.6464, 0.7013], ["O", 0.6869, 0.5632, 0.7155], ["B", 0.816, 0.3965, 0.5816], ["O", 0.5296, 0.6955, 0.9282], ["O", 0.2599, 0.6351, 0.8459], ["Ba", 0.8225, 0.3692, 0.929], ["O", 0.1105, 0.35, 0.7334], ["Ba", 0.0236, 0.0603, 0.7346], ["Ba", 0.9044, 0.3503, 0.7585], ["B", 0.6965, 0.6717, 0.8372], ["O", 0.0165, 0.8356, 0.7555], ["O", 0.3902, 0.132, 0.885], ["Ba", 0.0067, 0.596, 0.8588], ["O", 0.4954, 0.9961, 0.9661], ["Ba", 0.4731, 0.7413, 0.5982], ["Ba", 0.5698, 0.3962, 0.6099], ["B", 0.3118, 0.6697, 0.8699], ["O", 0.8232, 0.6855, 0.5697], ["O", 0.8583, 0.2057, 0.6639], ["O", 0.6339, 0.9222, 0.8436], ["O", 0.2066, 0.8854, 0.5702], ["B", 0.05, 0.7298, 0.7554], ["O", 0.5057, 0.4637, 0.9654], ["B", 0.5622, 0.0374, 0.9457], ["Ba", 0.073, 0.3817, 0.5999], ["Ba", 0.8523, 0.531, 0.6826], ["O", 0.6407, 0.0894, 0.7673], ["O", 0.5909, 0.6881, 0.8532], ["O", 0.6902, 0.8093, 0.5688], ["Ba", 0.8092, 0.9616, 0.9314], ["O", 0.0031, 0.7915, 0.6834], ["Ba", 0.179, 0.7025, 0.9346], ["B", 0.9098, 0.8357, 0.6861], ["O", 0.3347, 0.2211, 0.6377], ["B", 0.0406, 0.209, 0.8077], ["O", 0.9456, 0.4775, 0.5695], ["O", 0.1308, 0.3154, 0.9656], ["B", 0.437, 0.8885, 0.6457], ["O", 0.2267, 0.3269, 0.569], ["O", 0.3089, 0.829, 0.6331], ["O", 0.818, 0.3731, 0.6068], ["B", 0.3475, 0.4289, 0.5812], ["O", 0.5294, 0.8395, 0.6425], ["O", 0.0759, 0.329, 0.7991], ["Ba", 0.6922, 0.911, 0.7952], ["O", 0.9317, 0.1059, 0.6062], ["O", 0.985, 0.9971, 0.9639], ["B", 0.5065, 0.3397, 0.9643], ["B", 0.0015, 0.255, 0.9535], ["O", 0.1847, 0.7562, 0.7509], ["O", 0.0814, 0.3875, 0.6477], ["B", 0.9936, 0.2793, 0.8764], ["Ba", 0.3264, 0.4169, 0.6605], ["O", 0.7787, 0.6386, 0.8509], ["Ba", 0.2844, 0.4478, 0.9231], ["O", 0.262, 0.6137, 0.5704], ["O", 0.9585, 0.4086, 0.7109], ["O", 0.7601, 0.74, 0.6836], ["Ba", 0.1752, 0.0845, 0.8577], ["O", 0.9765, 0.0272, 0.5676], ["O", 0.8702, 0.194, 0.9657], ["O", 0.0015, 0.5157, 0.963], ["O", 0.0038, 0.0888, 0.8161], ["O", 0.4859, 0.0083, 0.6602], ["B", 0.3439, 0.9986, 0.5707], ["Ba", 0.3527, 0.6581, 0.7362], ["Ba", 0.1516, 0.0743, 0.6046], ["Ba", 0.0779, 0.6894, 0.6067], ["O", 0.6896, 0.3464, 0.5693], ["O", 0.4572, 0.9785, 0.5702], ["O", 0.1854, 0.8767, 0.9641], ["Ba", 0.737, 0.6235, 0.7631], ["B", 0.3576, 0.2326, 0.7168], ["O", 0.9444, 0.9694, 0.6914], ["Ba", 0.6637, 0.5923, 0.8964], ["O", 0.1016, 0.8418, 0.8798]]}, "structure_after_r2scan": {"lattice_angstrom": [[9.567, 5.524, 0.0], [-9.567, 5.524, 0.0], [0.0, 0.0, 52.437]], "sites_fractional": [["Ga", 0.9971, 0.5005, 0.5347], ["Ga", 0.1693, 0.8376, 0.5346], ["Ga", 0.9983, 0.0031, 0.5341], ["Ga", 0.1784, 0.3358, 0.5351], ["Ga", 0.3238, 0.661, 0.5378], ["Ga", 0.3372, 0.1659, 0.5348], ["Ga", 0.4995, 0.5004, 0.5343], ["Ga", 0.6703, 0.8293, 0.5345], ["Ga", 0.5022, 0.9981, 0.5347], ["Ga", 0.6702, 0.3362, 0.5353], ["Ga", 0.8331, 0.6684, 0.5352], ["Ga", 0.8363, 0.1648, 0.5347], ["N", 0.1629, 0.6682, 0.5232], ["N", 0.3368, 0.0001, 0.5215], ["N", 0.1707, 0.1662, 0.5228], ["N", 0.3355, 0.5037, 0.5222], ["N", 0.4995, 0.8285, 0.5246], ["N", 0.5019, 0.3332, 0.5233], ["N", 0.6665, 0.6632, 0.522], ["N", 0.8308, 0.9979, 0.5216], ["N", 0.6694, 0.1673, 0.5236], ["N", 0.8331, 0.5031, 0.5222], ["N", 0.0014, 0.8363, 0.5235], ["N", 0.0064, 0.335, 0.524], ["Ga", 0.1666, 0.667, 0.486], ["Ga", 0.3337, 0.0001, 0.4851], ["Ga", 0.1676, 0.1669, 0.4856], ["Ga", 0.3336, 0.5011, 0.4856], ["Ga", 0.4994, 0.8318, 0.4865], ["Ga", 0.5004, 0.3334, 0.4858], ["Ga", 0.6667, 0.666, 0.4853], ["Ga", 0.8326, 0.9995, 0.4851], ["Ga", 0.6669, 0.1667, 0.4859], ["Ga", 0.8333, 0.5009, 0.4855], ["Ga", 0.0002, 0.8335, 0.4859], ["Ga", 0.0015, 0.3338, 0.4861], ["N", 0.0, 0.5, 0.4733], ["N", 0.1667, 0.8333, 0.4733], ["N", 0.0, 0.0, 0.4733], ["N", 0.1667, 0.3333, 0.4733], ["N", 0.3333, 0.6667, 0.4733], ["N", 0.3333, 0.1667, 0.4733], ["N", 0.5, 0.5, 0.4733], ["N", 0.6667, 0.8333, 0.4733], ["N", 0.5, 0.0, 0.4733], ["N", 0.6667, 0.3333, 0.4733], ["N", 0.8333, 0.6667, 0.4733], ["N", 0.8333, 0.1667, 0.4733], ["Ga", 0.0, 0.5, 0.436], ["Ga", 0.1667, 0.8333, 0.436], ["Ga", 0.0, 0.0, 0.436], ["Ga", 0.1667, 0.3333, 0.436], ["Ga", 0.3333, 0.6667, 0.436], ["Ga", 0.3333, 0.1667, 0.436], ["Ga", 0.5, 0.5, 0.436], ["Ga", 0.6667, 0.8333, 0.436], ["Ga", 0.5, 0.0, 0.436], ["Ga", 0.6667, 0.3333, 0.436], ["Ga", 0.8333, 0.6667, 0.436], ["Ga", 0.8333, 0.1667, 0.436], ["N", 0.1667, 0.6667, 0.4238], ["N", 0.3333, 1.0, 0.4238], ["N", 0.1667, 0.1667, 0.4238], ["N", 0.3333, 0.5, 0.4238], ["N", 0.5, 0.8333, 0.4238], ["N", 0.5, 0.3333, 0.4238], ["N", 0.6667, 0.6667, 0.4238], ["N", 0.8333, 1.0, 0.4238], ["N", 0.6667, 0.1667, 0.4238], ["N", 0.8333, 0.5, 0.4238], ["N", 0.0, 0.8333, 0.4238], ["N", 1.0, 0.3333, 0.4238], ["Ga", 0.1667, 0.6667, 0.3865], ["Ga", 0.3333, 1.0, 0.3865], ["Ga", 0.1667, 0.1667, 0.3865], ["Ga", 0.3333, 0.5, 0.3865], ["Ga", 0.5, 0.8333, 0.3865], ["Ga", 0.5, 0.3333, 0.3865], ["Ga", 0.6667, 0.6667, 0.3865], ["Ga", 0.8333, 1.0, 0.3865], ["Ga", 0.6667, 0.1667, 0.3865], ["Ga", 0.8333, 0.5, 0.3865], ["Ga", 0.0, 0.8333, 0.3865], ["Ga", 1.0, 0.3333, 0.3865], ["N", 0.0, 0.5, 0.3743], ["N", 0.1667, 0.8333, 0.3743], ["N", 0.0, 0.0, 0.3743], ["N", 0.1667, 0.3333, 0.3743], ["N", 0.3333, 0.6667, 0.3743], ["N", 0.3333, 0.1667, 0.3743], ["N", 0.5, 0.5, 0.3743], ["N", 0.6667, 0.8333, 0.3743], ["N", 0.5, 0.0, 0.3743], ["N", 0.6667, 0.3333, 0.3743], ["N", 0.8333, 0.6667, 0.3743], ["N", 0.8333, 0.1667, 0.3743], ["Ga", 0.0, 0.5, 0.337], ["Ga", 0.1667, 0.8333, 0.337], ["Ga", 0.0, 0.0, 0.337], ["Ga", 0.1667, 0.3333, 0.337], ["Ga", 0.3333, 0.6667, 0.337], ["Ga", 0.3333, 0.1667, 0.337], ["Ga", 0.5, 0.5, 0.337], ["Ga", 0.6667, 0.8333, 0.337], ["Ga", 0.5, 0.0, 0.337], ["Ga", 0.6667, 0.3333, 0.337], ["Ga", 0.8333, 0.6667, 0.337], ["Ga", 0.8333, 0.1667, 0.337], ["N", 0.1667, 0.6667, 0.3247], ["N", 0.3333, 1.0, 0.3247], ["N", 0.1667, 0.1667, 0.3247], ["N", 0.3333, 0.5, 0.3247], ["N", 0.5, 0.8333, 0.3247], ["N", 0.5, 0.3333, 0.3247], ["N", 0.6667, 0.6667, 0.3247], ["N", 0.8333, 1.0, 0.3247], ["N", 0.6667, 0.1667, 0.3247], ["N", 0.8333, 0.5, 0.3247], ["N", 0.0, 0.8333, 0.3247], ["N", 1.0, 0.3333, 0.3247], ["H", 0.3333, 1.0, 0.3053], ["H", 0.1667, 0.1667, 0.3053], ["H", 0.3333, 0.5, 0.3053], ["H", 0.5, 0.8333, 0.3053], ["H", 0.6667, 0.6667, 0.3053], ["H", 0.6667, 0.1667, 0.3053], ["H", 0.8333, 0.5, 0.3053], ["H", 0.0, 0.8333, 0.3053], ["H", 1.0, 0.3333, 0.3053], ["Ga", 0.0042, 0.5026, 0.9967], ["Ga", 0.1696, 0.8386, 0.9973], ["Ga", 0.9964, 0.9988, 0.9973], ["Ga", 0.1614, 0.3299, 0.0004], ["Ga", 0.3382, 0.6684, 0.9988], ["Ga", 0.3346, 0.1685, 0.001], ["Ga", 0.4986, 0.4972, 0.0001], ["Ga", 0.6647, 0.836, 0.0007], ["Ga", 0.4993, 0.001, 0.0022], ["Ga", 0.6652, 0.3341, 0.0002], ["Ga", 0.8348, 0.6681, 0.0057], ["Ga", 0.8393, 0.1708, 0.0004], ["N", 0.171, 0.6704, 0.0104], ["N", 0.3343, 0.0025, 0.0126], ["N", 0.1649, 0.1639, 0.0118], ["N", 0.3325, 0.4986, 0.0114], ["N", 0.4987, 0.8345, 0.0131], ["N", 0.5016, 0.3347, 0.0139], ["N", 0.6653, 0.6667, 0.012], ["N", 0.8319, 0.0002, 0.0122], ["N", 0.6694, 0.1691, 0.0116], ["N", 0.8345, 0.4997, 0.0115], ["N", 0.0015, 0.835, 0.0119], ["N", 0.0008, 0.3387, 0.0129], ["Ga", 0.1673, 0.6673, 0.0481], ["Ga", 0.3327, 0.0001, 0.0495], ["Ga", 0.1662, 0.1661, 0.049], ["Ga", 0.3326, 0.4997, 0.049], ["Ga", 0.4991, 0.8329, 0.0498], ["Ga", 0.4999, 0.3332, 0.0501], ["Ga", 0.6651, 0.6664, 0.05], ["Ga", 0.8339, 0.0004, 0.0492], ["Ga", 0.6676, 0.1671, 0.0493], ["Ga", 0.8342, 0.4983, 0.0495], ["Ga", 0.0026, 0.836, 0.0495], ["Ga", 0.0004, 0.3347, 0.0494], ["N", 0.0, 0.5, 0.0617], ["N", 0.1667, 0.8333, 0.0617], ["N", 0.0, 0.0, 0.0617], ["N", 0.1667, 0.3333, 0.0617], ["N", 0.3333, 0.6667, 0.0617], ["N", 0.3333, 0.1667, 0.0617], ["N", 0.5, 0.5, 0.0617], ["N", 0.6667, 0.8333, 0.0617], ["N", 0.5, 0.0, 0.0617], ["N", 0.6667, 0.3333, 0.0617], ["N", 0.8333, 0.6667, 0.0617], ["N", 0.8333, 0.1667, 0.0617], ["Ga", 0.0, 0.5, 0.0991], ["Ga", 0.1667, 0.8333, 0.0991], ["Ga", 0.0, 0.0, 0.0991], ["Ga", 0.1667, 0.3333, 0.0991], ["Ga", 0.3333, 0.6667, 0.0991], ["Ga", 0.3333, 0.1667, 0.0991], ["Ga", 0.5, 0.5, 0.0991], ["Ga", 0.6667, 0.8333, 0.0991], ["Ga", 0.5, 0.0, 0.0991], ["Ga", 0.6667, 0.3333, 0.0991], ["Ga", 0.8333, 0.6667, 0.0991], ["Ga", 0.8333, 0.1667, 0.0991], ["N", 0.1667, 0.6667, 0.1113], ["N", 0.3333, 1.0, 0.1113], ["N", 0.1667, 0.1667, 0.1113], ["N", 0.3333, 0.5, 0.1113], ["N", 0.5, 0.8333, 0.1113], ["N", 0.5, 0.3333, 0.1113], ["N", 0.6667, 0.6667, 0.1113], ["N", 0.8333, 1.0, 0.1113], ["N", 0.6667, 0.1667, 0.1113], ["N", 0.8333, 0.5, 0.1113], ["N", 0.0, 0.8333, 0.1113], ["N", 1.0, 0.3333, 0.1113], ["Ga", 0.1667, 0.6667, 0.1486], ["Ga", 0.3333, 1.0, 0.1486], ["Ga", 0.1667, 0.1667, 0.1486], ["Ga", 0.3333, 0.5, 0.1486], ["Ga", 0.5, 0.8333, 0.1486], ["Ga", 0.5, 0.3333, 0.1486], ["Ga", 0.6667, 0.6667, 0.1486], ["Ga", 0.8333, 1.0, 0.1486], ["Ga", 0.6667, 0.1667, 0.1486], ["Ga", 0.8333, 0.5, 0.1486], ["Ga", 0.0, 0.8333, 0.1486], ["Ga", 1.0, 0.3333, 0.1486], ["N", 0.0, 0.5, 0.1608], ["N", 0.1667, 0.8333, 0.1608], ["N", 0.0, 0.0, 0.1608], ["N", 0.1667, 0.3333, 0.1608], ["N", 0.3333, 0.6667, 0.1608], ["N", 0.3333, 0.1667, 0.1608], ["N", 0.5, 0.5, 0.1608], ["N", 0.6667, 0.8333, 0.1608], ["N", 0.5, 0.0, 0.1608], ["N", 0.6667, 0.3333, 0.1608], ["N", 0.8333, 0.6667, 0.1608], ["N", 0.8333, 0.1667, 0.1608], ["Ga", 0.0, 0.5, 0.1981], ["Ga", 0.1667, 0.8333, 0.1981], ["Ga", 0.0, 0.0, 0.1981], ["Ga", 0.1667, 0.3333, 0.1981], ["Ga", 0.3333, 0.6667, 0.1981], ["Ga", 0.3333, 0.1667, 0.1981], ["Ga", 0.5, 0.5, 0.1981], ["Ga", 0.6667, 0.8333, 0.1981], ["Ga", 0.5, 0.0, 0.1981], ["Ga", 0.6667, 0.3333, 0.1981], ["Ga", 0.8333, 0.6667, 0.1981], ["Ga", 0.8333, 0.1667, 0.1981], ["N", 0.1667, 0.6667, 0.2103], ["N", 0.3333, 1.0, 0.2103], ["N", 0.1667, 0.1667, 0.2103], ["N", 0.3333, 0.5, 0.2103], ["N", 0.5, 0.8333, 0.2103], ["N", 0.5, 0.3333, 0.2103], ["N", 0.6667, 0.6667, 0.2103], ["N", 0.8333, 1.0, 0.2103], ["N", 0.6667, 0.1667, 0.2103], ["N", 0.8333, 0.5, 0.2103], ["N", 0.0, 0.8333, 0.2103], ["N", 1.0, 0.3333, 0.2103], ["H", 0.3333, 1.0, 0.2298], ["H", 0.1667, 0.1667, 0.2298], ["H", 0.3333, 0.5, 0.2298], ["H", 0.5, 0.8333, 0.2298], ["H", 0.6667, 0.6667, 0.2298], ["H", 0.6667, 0.1667, 0.2298], ["H", 0.8333, 0.5, 0.2298], ["H", 0.0, 0.8333, 0.2298], ["H", 1.0, 0.3333, 0.2298], ["Ba", 0.2376, 0.0047, 0.6708], ["O", 0.9687, 0.8315, 0.6248], ["O", 0.3768, 0.211, 0.9662], ["Ba", 0.7634, 0.1544, 0.6287], ["Ba", 0.6651, 0.9684, 0.6953], ["O", 0.9174, 0.6145, 0.9068], ["O", 0.0383, 0.1855, 0.875], ["O", 0.3764, 0.6687, 0.9638], ["O", 0.3986, 0.3231, 0.9094], ["O", 0.2133, 0.5866, 0.8915], ["Ba", 0.1797, 0.0511, 0.934], ["B", 0.7562, 0.7474, 0.5817], ["O", 0.6848, 0.6867, 0.8183], ["O", 0.4388, 0.7589, 0.8754], ["B", 0.4502, 0.2465, 0.8979], ["O", 0.7632, 0.0335, 0.7508], ["B", 0.988, 0.3102, 0.6708], ["O", 0.8524, 0.1544, 0.5695], ["B", 0.0329, 0.3758, 0.7169], ["O", 0.6312, 0.8136, 0.9664], ["O", 0.0793, 0.3647, 0.6921], ["O", 0.8705, 0.2779, 0.8771], ["O", 0.5309, 0.3709, 0.7948], ["B", 0.6347, 0.025, 0.7552], ["O", 0.5126, 0.6585, 0.7031], ["B", 0.511, 0.723, 0.9527], ["O", 0.6149, 0.0575, 0.9239], ["Ba", 0.5569, 0.0709, 0.874], ["O", 0.9347, 0.5936, 0.7728], ["O", 0.9951, 0.2426, 0.9278], ["B", 0.977, 0.7545, 0.8989], ["O", 0.5219, 0.9531, 0.739], ["B", 0.5556, 0.7832, 0.861], ["O", 0.354, 0.4658, 0.607], ["Ba", 0.3848, 0.538, 0.8143], ["B", 0.924, 0.0952, 0.5809], ["O", 0.628, 0.3352, 0.965], ["O", 0.782, 0.6078, 0.6402], ["O", 0.7347, 0.7315, 0.6079], ["B", 0.8329, 0.7254, 0.6262], ["O", 0.3084, 0.1881, 0.7463], ["O", 0.4839, 0.4963, 0.5696], ["O", 0.35, 0.2544, 0.7001], ["B", 0.445, 0.2736, 0.8089], ["O", 0.925, 0.838, 0.9066], ["O", 0.4922, 0.6946, 0.78], ["Ba", 0.3479, 0.9924, 0.7688], ["O", 0.5936, 0.3001, 0.8962], ["O", 0.353, 0.1785, 0.8228], ["O", 0.3593, 0.1333, 0.5697], ["B", 0.639, 0.6664, 0.7056], ["O", 0.6713, 0.5854, 0.7206], ["B", 0.826, 0.4134, 0.582], ["O", 0.5258, 0.6943, 0.9285], ["O", 0.253, 0.6189, 0.8464], ["Ba", 0.8158, 0.3554, 0.9284], ["O", 0.0865, 0.3407, 0.7373], ["Ba", 0.0111, 0.0605, 0.7438], ["Ba", 0.9013, 0.3528, 0.7661], ["B", 0.6937, 0.6652, 0.8432], ["O", 0.0228, 0.8381, 0.7635], ["O", 0.357, 0.1137, 0.8884], ["Ba", 0.9959, 0.5668, 0.8598], ["O", 0.4935, 0.9954, 0.9662], ["Ba", 0.4831, 0.7616, 0.6004], ["Ba", 0.577, 0.4098, 0.6123], ["B", 0.2975, 0.6491, 0.8709], ["O", 0.8282, 0.6909, 0.5702], ["O", 0.8478, 0.2294, 0.6735], ["O", 0.6368, 0.9091, 0.8504], ["O", 0.2083, 0.8873, 0.5701], ["B", 0.045, 0.7248, 0.7657], ["O", 0.5025, 0.4613, 0.9653], ["B", 0.5571, 0.03, 0.9454], ["Ba", 0.0877, 0.3986, 0.6001], ["Ba", 0.8394, 0.5508, 0.69], ["O", 0.6201, 0.0855, 0.7775], ["O", 0.582, 0.6713, 0.8592], ["O", 0.6926, 0.812, 0.5694], ["Ba", 0.8048, 0.9534, 0.9292], ["O", 0.9881, 0.8105, 0.6903], ["Ba", 0.1708, 0.6982, 0.9333], ["B", 0.9003, 0.862, 0.6933], ["O", 0.3417, 0.23, 0.6406], ["B", 0.0454, 0.2034, 0.8096], ["O", 0.9549, 0.4886, 0.5693], ["O", 0.1243, 0.3056, 0.966], ["B", 0.4344, 0.9081, 0.6488], ["O", 0.2325, 0.3365, 0.5695], ["O", 0.3106, 0.8444, 0.6344], ["O", 0.8333, 0.4034, 0.6076], ["B", 0.3555, 0.438, 0.5817], ["O", 0.5558, 0.9131, 0.6398], ["O", 0.0919, 0.3293, 0.8034], ["Ba", 0.6947, 0.9143, 0.8015], ["O", 0.9506, 0.1208, 0.6061], ["O", 0.9758, 0.9889, 0.9636], ["B", 0.5017, 0.336, 0.9641], ["B", 0.9954, 0.2445, 0.9536], ["O", 0.1776, 0.7416, 0.7615], ["O", 0.0558, 0.3456, 0.6476], ["B", 0.9567, 0.2332, 0.877], ["Ba", 0.3155, 0.4105, 0.665], ["O", 0.7761, 0.6294, 0.8561], ["Ba", 0.2801, 0.4459, 0.9255], ["O", 0.2762, 0.6264, 0.571], ["O", 0.9429, 0.4254, 0.7194], ["O", 0.7506, 0.7724, 0.6906], ["Ba", 0.135, 0.0275, 0.8586], ["O", 0.9854, 0.0301, 0.5682], ["O", 0.8638, 0.1872, 0.9655], ["O", 0.0002, 0.5085, 0.9626], ["O", 0.9946, 0.0756, 0.8147], ["O", 0.4439, 0.9719, 0.6719], ["B", 0.3455, 0.0012, 0.5706], ["Ba", 0.3539, 0.6656, 0.741], ["Ba", 0.1634, 0.0859, 0.6069], ["Ba", 0.0798, 0.7032, 0.6071], ["O", 0.6977, 0.3551, 0.5701], ["O", 0.4589, 0.9821, 0.5698], ["O", 0.1818, 0.8719, 0.9638], ["Ba", 0.7215, 0.6205, 0.7698], ["B", 0.3352, 0.2296, 0.7235], ["O", 0.9419, 0.9972, 0.6988], ["Ba", 0.6543, 0.5719, 0.9011], ["O", 0.0958, 0.8073, 0.8839]]}, "definitions": "The barrier for holes is the channel's valence edge less the insulator's, and that for electrons is the insulator's conduction edge less the channel's. By our own rule, the glass's valence edge passes over one filled level for every 20 anions, which in oxides usually puts it 0.2 to 0.7 eV under the highest, and with nitrogen can put it further. Its conduction edge passes over up to as many empty levels that are spread over fewer than ten atoms.", "run_times": ["r²SCAN and HSE06 on the channel's crystal (4 atoms): 11 s on 16 vCPUs (Intel Xeon).", "melt, quench and vibrations of the glass with PET-MAD, 6 runs (108 atoms): 2,261 to 2,433 s each on 4 vCPUs (AMD EPYC).", "r²SCAN relaxation of the glass in the DFT code, 6 runs (108 atoms): 517 to 604 s each on 16 vCPUs (AMD EPYC).", "levels of the glass in the DFT code, once with HSE06 and twice with dielectric-dependent PBE0, 6 runs (108 atoms): 249 to 600 s each on 16 vCPUs (AMD EPYC, Intel Xeon).", "melt and quench of the insulator on the channel with PET-MAD, 10 runs (294 atoms): 1,033 to 1,606 s each on 16 vCPUs (AMD EPYC).", "r²SCAN relaxation of the stack in the DFT code, 10 runs (384 atoms): 572 to 1,933 s each on 16 vCPUs (AMD EPYC, Intel Xeon)."]}